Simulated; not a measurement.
{"property": "core-level binding energies and their shifts (XPS)", "surface": "α-cristobalite SiO₂(101) with 4.9 single silanols per nm²", "species": "What this step leaves on the surface.", "step": "Hydrogen abstraction by a radical, on α-cristobalite SiO₂(101) with 4.9 single silanols per nm²: first Zr(NMe₂)₄ binds at O–H and loses NMe₂ as HNMe₂; and in this step the radical O takes a hydrogen from the grafted group's NMe₂", "equation": "O–Zr(NMe₂)₃* + O → O–Zr(NMe₂)₂(NMeCH₂)* + OH", "notation": "A star marks what is bound to the surface. The atoms before a grafted atom count the surface's hydrogens that its ligands have taken, and it may be bonded to more. NMe₂ is dimethylamido.", "molecules": ["Zr(NMe₂)₄, tetrakis(dimethylamido)zirconium (TDMAZ)", "O, oxygen atom"], "structure_from": "r²SCAN+rVV10 in our DFT code relaxed it, after a search with a learned potential. Nothing here shows that the step occurs, and the product may have lower forms.", "series": ["Core levels after a step on several surfaces: first Zr(NMe₂)₄ binds at X–H and loses NMe₂ as HNMe₂; and in this step the radical O takes a hydrogen from the grafted group's NMe₂, changing the surface", "Core levels after a step on α-cristobalite SiO₂(101) with 4.9 single silanols per nm²: first M(NMe₂)₄ binds at O–H and loses NMe₂ as HNMe₂; and in this step the radical O takes a hydrogen from the grafted group's NMe₂, changing the central atom M", "Core levels after a step on α-cristobalite SiO₂(101) with 4.9 single silanols per nm²: first ZrL₄ binds at O–H and loses L as HL; and in this step the radical O takes a hydrogen from the grafted group's L, changing the ligand L", "Core levels after a step on α-cristobalite SiO₂(101) with 4.9 single silanols per nm²: first a precursor of Zr binds at O–H and loses NMe₂ as HNMe₂; and in this step the radical O takes a hydrogen from the grafted group's NMe₂, changing the rest of the precursor", "Core levels after a step on α-cristobalite SiO₂(101) with 4.9 single silanols per nm²: first Zr(NMe₂)₄ binds at O–H and loses NMe₂ as HNMe₂; and in this step the radical R takes a hydrogen from the grafted group's NMe₂, changing the radical R"], "slab": "The slab was cut from the bulk crystal, with two sheets of tetrahedra. Its lowest layers are held at the bulk's places, and their cut bonds are capped with H. Its top was annealed with the learned potential PET-MAD-S 1.6, and r²SCAN+rVV10 then chose among several forms. Here its cell has 64 O, 32 Si, 32 H, Zr, 6 C and 3 N in all, on 1.63 nm², which makes 0.61 of the added species per nm².", "definition": "A binding energy is the energy that takes one electron out of that atom's core shell, with the other electrons relaxed and the nuclei held, as in the main line of an X-ray photoelectron spectrum (XPS). It counts from the clean face's vacuum level, with the substrate's own lines held where they are on the clean face, as spectra are aligned in practice. A measured spectrum counts from the sample's Fermi level, and so lies several eV lower, so it's the distances between the lines here, the substrate's included, that compare with one. A shift is this line less the other, so that a positive one is a higher binding energy. Its initial-state part is the change in the depth of the shell's Kohn–Sham level without a hole, and its final-state part is the rest, which is negative where the hole is better screened. Satellites, multiplets and vibrations are left out.", "method": "Plane-wave PAW DFT in VASP 6.6.1, in r²SCAN, HSE06 and PBEsol, all on that one structure, with a cutoff of 450 eV, real-space projectors, Gaussian smearing of 0.05 eV, the Γ point, and the Coulomb kernel cut off across the vacuum. The PAW files are O, Si_GW, H, Zr_sv, C and N_GW. Each energy is the difference of two self-consistent total energies, with and without the hole (ΔSCF). The hole is spherical and has no spin, and the rest of the core is frozen. The runs are spin-polarised, with the total moment held at 1 μB. The electron leaves the slab. Our own classical correction turns the thin slab, with a hole in every cell, into a thick solid with one hole. It treats the hole as a charge in a layered dielectric (after Komsa and Pasquarello, Phys. Rev. Lett. 110, 095505, 2013), whose permittivity is the slab's own answer to a field in r²SCAN. With a hole the bands' fillings are held, with few or no empty bands, so VASP's warnings of too few bands and of their order are expected. The energy is minimised until a step gains under 3 meV, or for at most 21 steps (twice, if those still gain over 30), in PBEsol from the ground state's orbitals, and then in each other functional from the last one's. That aims at the state which grows out of the ground state, though where the hole pulls an empty level down, electrons can drift into it. Charges are Bader's, from critic2, and count the hole's own. They're only a rough guide to a shift, since a hole makes its atom's basin swell, and the border between two atoms of one element moves easily. So a species' gain of Bader electrons overstates what the hole draws from the slab, most of all where its atom is bonded to the surface. A bond here is a distance within about 0.4 Å of the sum of two covalent radii.", "scale": "The calculation gives only differences, so each functional is made to match one measured line of each element, which no shift depends on: Zr 3d5/2 at 178.8 eV from the Fermi level in zirconium (as given by the X-Ray Data Booklet), with HSE06 made to match r²SCAN on ZrCl4 gas instead; N 1s at 405.52 eV in NH3 gas (as given by Jana and Herbert, 2023); C 1s at 290.84 eV in CH4 gas (as given by Wang and Chong, 2025); O 1s at 539.9 eV in H2O gas (as given by Ozaki et al., 2016); Si 2p3/2 at 107.1 eV in SiH4 gas (our estimate from the 107.3 eV that Ozaki et al., 2016 give for Si 2p, which we take for the doublet's centre). ", "known_errors": "Our lab check was on OH, water and small molecules on oxides, half of them on TiO₂. r²SCAN missed 14 measured shifts between two lines of one element in one sample by 0.30 eV on average, or 11% of their mean size (HSE06 by 0.31 eV and PBEsol by 0.29 eV), and by 1.1 at most, and had the right sign in 14 of the 14 of 0.2 eV or more. It missed 4 distances between lines of unlike elements by 0.34 eV on average, or 0.16% (HSE06 by 0.26 eV and PBEsol by 0.53 eV), and by 0.5 at most. That met our own marks. It had no case like this one, with such a species on this sort of substrate, so these values' errors may be larger. A transition metal's own line in a compound is less sure: r²SCAN missed 6 measured shifts of Ti, Cr, Fe and Co between gases by 0.45 eV on average, or 18% (HSE06 by 0.30 eV). The scale of Zr is set in a metallic crystal, and carries over to other materials less well. On such scales r²SCAN's binding energies of gases were off from measurements by -0.1 to +0.1 eV for Sn, -1.2 to -0.3 eV for Ti, -1.1 to -0.3 eV for Cr, +0.3 to +0.4 eV for Fe and +0.2 to +0.9 eV for Co (at most 0.3%), and no other element was tested. A distance between such a line and another element's has that error too, and shifts between like compounds should be surer. On the molecules by which we chose the PAW files, r²SCAN's shifts differed on average from those of all-electron PySCF, whose whole core relaxes, by 0.05 eV for Zr (2%; 4 molecules; 0.05 eV in the final-state part alone), 0.04 eV for N (1%; 8 molecules; 0.02 eV in the final-state part alone), 0.05 eV for C (1%; 10 molecules; 0.03 eV in the final-state part alone), 0.03 eV for O (2%; 8 molecules; 0.05 eV in the final-state part alone) and 0.18 eV for Si (7%; 6 molecules; 0.11 eV in the final-state part alone). In tests on a few insulators and semiconductors, a line moved by 0.03 eV on average and 0.16 at most with the holes twice as far apart, at the same coverage (21 holes, in PBEsol); by 0.03 eV on average and 0.10 at most with a thicker slab (9 holes, in PBEsol); by 0.01 eV on average and 0.08 at most with a finer k-mesh (15 holes, in PBEsol); by 0.03 eV on average and 0.13 at most with a cutoff of 600 eV and exact projectors (9 holes, in r²SCAN). Between our thin slabs of one compound, the distance of the substrate's own lines from each other varies by up to about 0.4 eV (0.7 in SrTiO₃). No shift of a surface species from a free molecule was checked against measurements, and such a one also has the error of the face's vacuum level. The lines are for this coverage, and include the field of the species in the other cells. In three PBEsol tests outside metals, a quarter of the coverage moved a line by 0.14 to 0.37 eV, or 14 to 27% of the species' change to the vacuum level. A line also depends on its structure: bonds 0.02 Å shorter moved one molecule's Hf 4f by 0.22 eV.", "doubts_on_the_structure": ["Each line's atom is described by its bonds in the structure that was used."], "substrate": {"about": "Its own lines are of a hole on one atom near the clean slab's middle, which is only 4 Å under its outermost atoms, moved by their initial-state shifts to the mean of that element's atoms there.", "binding_energy_eV": {"Si 2p3/2": {"r²SCAN": 108.64, "HSE06": 108.69, "PBEsol": 108.4}, "O 1s": {"r²SCAN": 537.97, "HSE06": 537.95, "PBEsol": 537.94}}, "electronic_permittivity_in_the_slab's_middle_in_r²SCAN": 2.2, "change_of_the_vacuum_level_from_the_clean_face's_in_r²SCAN_eV": -0.37}, "lines": [{"line": "Zr 3d5/2", "atom": "Zr1", "which_is": "Zr in C6H17N3Zr, bonded to 3 N and C, and to 2 O of the surface", "atoms_like_it_with_itself": 1, "bond_lengths_ang": {"N": [2.04, 2.05, 2.23], "C": [2.55], "surface O": [2.01, 2.55]}, "height_over_the_clean_face's_outermost_heavy_atom_ang": 1.3, "binding_energy_eV": {"r²SCAN": 185.99, "HSE06": 185.96, "PBEsol": 185.65}, "shifts": [{"from": "free Zr(NMe2)4's Zr bonded to 4 N", "eV": {"r²SCAN": 0.77, "HSE06": 0.74, "PBEsol": 0.72}, "initial-state_part_in_r²SCAN_eV": 1.31, "final-state_part_in_r²SCAN_eV": -0.54}], "in_r²SCAN": {"bader_charge_without_and_with_the_hole_e": [2.41, 2.31], "species'_gain_of_bader_electrons_with_the_hole": 0.21, "moment_without_and_with_the_hole_muB": [0.08, 0.23], "correction_for_the_hole's_images_already_included_eV": 2.25}}, {"line": "N 1s", "atom": "N2", "which_is": "N in C6H17N3Zr, bonded to 2 C and Zr", "atoms_like_it_with_itself": 2, "bond_lengths_ang": {"C": [1.45, 1.45], "Zr": [2.05]}, "height_over_the_clean_face's_outermost_heavy_atom_ang": 2.3, "binding_energy_eV": {"r²SCAN": 402.7, "HSE06": 402.74, "PBEsol": 402.88}, "shifts": [{"from": "free Zr(NMe2)4's N bonded to 2 C and Zr", "eV": {"r²SCAN": -0.15, "HSE06": -0.14, "PBEsol": -0.14}, "initial-state_part_in_r²SCAN_eV": 0.48, "final-state_part_in_r²SCAN_eV": -0.63}], "in_r²SCAN": {"bader_charge_without_and_with_the_hole_e": [-1.28, -1.21], "species'_gain_of_bader_electrons_with_the_hole": 0.11, "range_of_the_like_atoms'_initial-state_shifts_from_this_one_eV": [0.0, 0.19], "correction_for_the_hole's_images_already_included_eV": 2.28}}, {"line": "N 1s", "atom": "N3", "which_is": "N in C6H17N3Zr, bonded to 2 C and Zr", "atoms_like_it_with_itself": 1, "bond_lengths_ang": {"C": [1.37, 1.46], "Zr": [2.23]}, "hydrogen_bonds": ["accepted from O, 1.74 Å from the H"], "height_over_the_clean_face's_outermost_heavy_atom_ang": 1.6, "binding_energy_eV": {"r²SCAN": 403.62, "HSE06": 403.74, "PBEsol": 403.78}, "shifts": [{"from": "free Zr(NMe2)4's N bonded to 2 C and Zr", "eV": {"r²SCAN": 0.78, "HSE06": 0.86, "PBEsol": 0.76}, "initial-state_part_in_r²SCAN_eV": 1.43, "final-state_part_in_r²SCAN_eV": -0.65}], "in_r²SCAN": {"bader_charge_without_and_with_the_hole_e": [-1.32, -1.22], "species'_gain_of_bader_electrons_with_the_hole": 0.15, "moment_without_and_with_the_hole_muB": [0.16, 0.09], "correction_for_the_hole's_images_already_included_eV": 2.24}}, {"line": "C 1s", "atom": "C4", "which_is": "C in C6H17N3Zr, bonded to 3 H and N", "atoms_like_it_with_itself": 5, "bond_lengths_ang": {"H": [1.1, 1.1, 1.1], "N": [1.45]}, "height_over_the_clean_face's_outermost_heavy_atom_ang": 2.1, "binding_energy_eV": {"r²SCAN": 290.72, "HSE06": 290.73, "PBEsol": 290.67}, "shifts": [{"from": "free Zr(NMe2)4's C bonded to 3 H and N (the mean of 8 such atoms, at 290.89 eV in r²SCAN, which lie from 290.81 to 290.98)", "eV": {"r²SCAN": -0.17, "HSE06": -0.18, "PBEsol": -0.19}, "initial-state_part_in_r²SCAN_eV": 0.42, "final-state_part_in_r²SCAN_eV": -0.59}], "in_r²SCAN": {"bader_charge_without_and_with_the_hole_e": [0.39, -0.75], "species'_gain_of_bader_electrons_with_the_hole": 0.08, "range_of_the_like_atoms'_initial-state_shifts_from_this_one_eV": [-0.18, 0.13], "correction_for_the_hole's_images_already_included_eV": 2.27}}, {"line": "C 1s", "atom": "C5", "which_is": "C in C6H17N3Zr, bonded to 2 H, N and Zr", "atoms_like_it_with_itself": 1, "bond_lengths_ang": {"H": [1.08, 1.09], "N": [1.37], "Zr": [2.55]}, "height_over_the_clean_face's_outermost_heavy_atom_ang": 3.0, "doubt": "Its energy was slow to settle, probably as electrons drifted into a level that the hole pulls down. So every functional's value may include some or all of that transfer, and a measured line may be split, or lie higher. ", "binding_energy_eV": {"r²SCAN": 289.67, "HSE06": 289.83, "PBEsol": 289.7}, "shifts": [{"from": "free Zr(NMe2)4's C bonded to 3 H and N (the mean of 8 such atoms, at 290.89 eV in r²SCAN, which lie from 290.81 to 290.98)", "eV": {"r²SCAN": -1.22, "HSE06": -1.09, "PBEsol": -1.16}, "initial-state_part_in_r²SCAN_eV": 0.5, "final-state_part_in_r²SCAN_eV": -1.72}], "in_r²SCAN": {"bader_charge_without_and_with_the_hole_e": [0.21, -0.77], "species'_gain_of_bader_electrons_with_the_hole": 0.11, "moment_without_and_with_the_hole_muB": [0.27, 0.13], "correction_for_the_hole's_images_already_included_eV": 2.29}}, {"line": "O 1s", "atom": "O6", "which_is": "surface O bonded to H and Si, and to Zr of the species", "atoms_like_it_with_itself": 1, "bond_lengths_ang": {"H": [0.97], "Si": [1.65], "species Zr": [2.55]}, "height_over_the_clean_face's_outermost_heavy_atom_ang": 0.1, "binding_energy_eV": {"r²SCAN": 538.93, "HSE06": 538.94, "PBEsol": 538.81}, "shifts": [{"from": "the substrate's own line", "eV": {"r²SCAN": 0.96, "HSE06": 0.99, "PBEsol": 0.87}, "initial-state_part_in_r²SCAN_eV": 0.82, "final-state_part_in_r²SCAN_eV": 0.14}], "in_r²SCAN": {"bader_charge_without_and_with_the_hole_e": [-1.48, -0.9], "correction_for_the_hole's_images_already_included_eV": 2.11}}, {"line": "O 1s", "atom": "O7", "which_is": "surface O bonded to Si, and to Zr of the species", "atoms_like_it_with_itself": 1, "bond_lengths_ang": {"Si": [1.59], "species Zr": [2.01]}, "height_over_the_clean_face's_outermost_heavy_atom_ang": -0.4, "binding_energy_eV": {"r²SCAN": 536.16, "HSE06": 536.14, "PBEsol": 536.2}, "shifts": [{"from": "the substrate's own line", "eV": {"r²SCAN": -1.81, "HSE06": -1.81, "PBEsol": -1.75}, "initial-state_part_in_r²SCAN_eV": -1.05, "final-state_part_in_r²SCAN_eV": -0.76}], "in_r²SCAN": {"bader_charge_without_and_with_the_hole_e": [-1.5, -0.85], "correction_for_the_hole's_images_already_included_eV": 2.11}}], "agreement_of_the_functionals": {"shifts_whose_sign_they_agree_on": 7, "shifts_whose_sign_they_disagree_on": 0, "their_mean_span": "0.07 eV, or 8% of the shifts' mean size"}, "clean_face's_top_atoms'_binding_energies_in_r²SCAN_eV": ["O bonded to H and Si, 0.3 Å deep: 538.52", "O bonded to 2 Si, 1.3 Å deep: 538.13", "O bonded to 2 Si, 1.9 Å deep: 538.04", "O bonded to 2 Si, 2.9 Å deep: 537.98"], "structure": {"about": "In Å, with z along the outward normal. The atoms with lines are numbered, and the rest of the species and the slab's nearest atoms follow.", "cell_ang": [[12.857, 0.0, 0.0], [-2.052, 12.692, 0.0], [0.0, 0.0, 23.0]], "atoms": ["Zr1 0.00 0.00 0.00", "N2 -1.79 0.00 1.00", "N3 0.59 2.13 0.26", "C4 0.22 -2.87 0.77", "C5 0.69 1.86 1.61", "O6 2.20 -0.10 -1.29", "O7 -0.89 -0.42 -1.75", "C 2.18 -1.72 1.56", "N 0.93 -1.60 0.86", "H 2.86 -2.44 1.08", "H 2.69 -0.75 1.60", "H 2.04 -2.06 2.60", "H -0.73 -2.74 0.23", "H -0.03 -3.26 1.77", "H 0.81 -3.62 0.24", "C 1.75 2.83 -0.28", "H 1.66 2.93 -1.36", "H 2.69 2.32 -0.05", "H 1.80 3.84 0.14", "H -0.22 1.75 2.19", "H 1.61 2.08 2.13", "C -3.05 0.41 0.41", "C -1.96 -0.44 2.37", "H -2.91 0.68 -0.64", "H -3.80 -0.40 0.45", "H -3.48 1.27 0.93", "H -1.01 -0.78 2.78", "H -2.34 0.37 3.01", "H -2.68 -1.27 2.43", "H 2.44 -1.02 -1.14", "Si -1.21 -1.08 -3.16", "Si 2.55 0.55 -2.77", "H -0.76 2.78 -0.62", "H -3.83 2.69 -1.28", "O 1.25 1.40 -3.15", "O -0.73 -0.03 -4.31", "O -0.39 -2.47 -3.31", "O 2.78 -0.64 -3.84", "O 3.84 1.51 -2.67", "O 0.11 4.72 -2.66", "O 2.72 -3.56 -1.67", "O -2.76 -1.50 -3.41", "O -1.48 3.10 -1.24", "H 3.63 -3.58 -1.34", "O -4.12 0.69 -3.23", "O -4.72 2.74 -1.65", "O 2.63 4.87 -3.35", "Si 0.04 1.39 -4.24", "Si -1.17 3.73 -2.68", "Si 1.16 5.49 -3.61", "Si -4.94 2.07 -3.11"]}, "run_times": ["the ground state of a slab in VASP, in PBEsol and then r²SCAN and then HSE06, with its answer to a field (138 atoms): 2,838 s on 16 vCPUs (AMD EPYC).", "a core hole of a slab in VASP, in PBEsol and then r²SCAN and then HSE06, 7 runs (138 atoms): 1,430 to 2,488 s each on 16 vCPUs (AMD EPYC, Intel Xeon)."]}